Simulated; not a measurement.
{"material": "amorphous Sc₀.₇Ga₀.₃O₁.₅ on Si", "family": "amorphous insulators on silicon, germanium and other cubic channels", "design": {"channel": "Si", "host": "Sc", "guest": "Ga", "share": 0.3, "nitrogen": 0}, "what": "one cell of amorphous Sc₀.₇Ga₀.₃O₁.₅", "formula": "Ga13Sc31O66", "method": "Quenched from the melt with the learned potential PET-MAD, which also gave the vibrations, and relaxed with its cell in r²SCAN (our DFT code). The gap with vibrations is from one snapshot, so its difference from the gap at rest is noisy. A gap is at Γ. It passes over one filled level for every 20 anions, and up to as many empty ones that are spread over fewer than ten atoms. Our DFT code is version 0.2.0, and VASP is version 6.6.1, in our patched build r10. PET-MAD gives forces in two ways, as the gradient of its energy and by a quicker direct prediction, which needn't agree with it. This cell was quenched with the gradient, and the glasses in the method's own check against measurements with the direct forces. The optical permittivity is from r²SCAN in VASP.", "check_against_measurements": {"summary": "This method failed its check, against internal photoemission from one group on 12 channels and photoemission from seven groups on silicon. Between channels, a change in the insulator's conduction edge over the channel's valence edge was 0.68 eV off (root mean square), where 0.5 was allowed and predicting no change gives 0.70. A change of insulator was 0.69 eV off for electrons, against 0.64, and 0.87 for holes, against 0.92. Without silica, both were about twice as far off as predicting no change. Against internal photoemission, the conduction edges of insulators other than silica lay 0.5 eV too low on silicon, on average, and 0.5 eV too high on germanium. Barriers for holes were 0.7 eV too high on average, and Al₂O₃'s and HfO₂'s on silicon 0.9 to 2.3 eV too high. Nine of the alloy channels weren't compared, SiGe among them. The channel's gap, which the barrier for electrons subtracts, is unchecked, as are the density, the permittivity and the bonds.", "properties": {}}, "caveats": ["By our own rule, a cell is partly crystallised if its cations' strongest Bragg peak is over half a perfect crystal's. Glassy ones have 0.15 to 0.4 of it, and some lie between.", "The hybrid's gaps of these glasses can miss those of real films by about 2 eV either way. Silica's is 9.9 eV against a measured 8.9 (Afanas'ev and Stesmans, 2000)."], "quench_ps": 13.8, "partly_crystallised": false, "density_g_cm3": 4.14, "optical_permittivity_zz": 3.99, "gap_ev": {"r2scan": 4.16, "hse06": 5.257, "dielectric_dependent_pbe0": 6.006, "dielectric_dependent_pbe0_with_vibrations": 5.688}, "cations": {"Ga": {"anions_around": 4.538, "median_bond_angstrom": 1.884}, "Sc": {"anions_around": 5.839, "median_bond_angstrom": 2.11}}, "largest_force_left_ev_angstrom": 0.217, "structure_from_learned_potential": {"lattice_angstrom": [[11.093, 0.0, 0.0], [0.0, 11.093, 0.0], [0.0, 0.0, 11.093]], "sites_fractional": [["O", 0.0648, 0.1818, 0.3151], ["O", 0.0349, 0.7034, 0.1852], ["O", 0.132, 0.4362, 0.2309], ["Sc", 0.6333, 0.7471, 0.53], ["O", 0.4768, 0.8446, 0.4698], ["Ga", 0.6858, 0.9236, 0.3172], ["O", 0.958, 0.9046, 0.1018], ["O", 0.7464, 0.6712, 0.6655], ["O", 0.3175, 0.0836, 0.8779], ["Sc", 0.2149, 0.3989, 0.8684], ["O", 0.5422, 0.1266, 0.8668], ["Ga", 0.451, 0.9852, 0.8519], ["O", 0.883, 0.5448, 0.0444], ["O", 0.8718, 0.503, 0.8149], ["Sc", 0.3519, 0.3122, 0.4515], ["O", 0.2217, 0.9658, 0.5516], ["Ga", 0.423, 0.205, 0.9696], ["Sc", 0.1982, 0.2672, 0.1634], ["Sc", 0.9673, 0.3506, 0.3041], ["Sc", 0.8034, 0.2422, 0.5404], ["Sc", 0.5603, 0.5149, 0.348], ["O", 0.5999, 0.4471, 0.7368], ["O", 0.9828, 0.1678, 0.9296], ["Sc", 0.2084, 0.0802, 0.398], ["O", 0.1542, 0.4858, 0.7186], ["O", 0.4976, 0.6669, 0.2517], ["O", 0.0204, 0.446, 0.4629], ["O", 0.7556, 0.7336, 0.1654], ["O", 0.6156, 0.0527, 0.3899], ["O", 0.0312, 0.7168, 0.9125], ["O", 0.1714, 0.2329, 0.7826], ["Sc", 0.4006, 0.8089, 0.3145], ["O", 0.7707, 0.8217, 0.4151], ["O", 0.6515, 0.4779, 0.191], ["O", 0.7824, 0.2872, 0.852], ["O", 0.4251, 0.991, 0.6867], ["Sc", 0.3378, 0.7095, 0.9265], ["Sc", 0.1054, 0.3595, 0.5981], ["Sc", 0.7692, 0.1731, 0.1915], ["O", 0.4339, 0.0946, 0.0965], ["Sc", 0.2943, 0.1385, 0.6656], ["O", 0.5168, 0.3907, 0.4738], ["O", 0.7556, 0.0823, 0.0289], ["O", 0.5534, 0.8932, 0.2149], ["O", 0.309, 0.2152, 0.2925], ["Sc", 0.1508, 0.5815, 0.4014], ["O", 0.2815, 0.8504, 0.0456], ["Sc", 0.3476, 0.5759, 0.1713], ["Sc", 0.8354, 0.9318, 0.6582], ["O", 0.3904, 0.2898, 0.6628], ["O", 0.297, 0.3089, 0.0111], ["O", 0.23, 0.7087, 0.539], ["O", 0.8024, 0.8406, 0.8561], ["Sc", 0.9213, 0.8214, 0.2673], ["Ga", 0.7009, 0.1488, 0.8878], ["O", 0.8379, 0.2326, 0.365], ["Sc", 0.3563, 0.8352, 0.6128], ["Sc", 0.8548, 0.6595, 0.8976], ["Ga", 0.0949, 0.8165, 0.7925], ["O", 0.171, 0.1024, 0.0808], ["O", 0.0454, 0.9407, 0.3679], ["O", 0.2544, 0.7697, 0.7703], ["Sc", 0.0679, 0.5469, 0.0979], ["Sc", 0.5553, 0.0452, 0.5568], ["O", 0.8174, 0.0643, 0.7833], ["Sc", 0.8911, 0.9791, 0.9554], ["O", 0.2623, 0.4685, 0.5032], ["O", 0.6582, 0.9027, 0.643], ["O", 0.8798, 0.3066, 0.1387], ["Sc", 0.0927, 0.8346, 0.5103], ["Ga", 0.7537, 0.5034, 0.7015], ["O", 0.5033, 0.842, 0.9134], ["O", 0.8732, 0.0579, 0.5328], ["Ga", 0.1451, 0.1139, 0.9116], ["O", 0.9972, 0.8394, 0.662], ["O", 0.0018, 0.6944, 0.4312], ["O", 0.3161, 0.9714, 0.2787], ["Sc", 0.6321, 0.7733, 0.7888], ["Ga", 0.5461, 0.3336, 0.6288], ["Sc", 0.4713, 0.1013, 0.2853], ["Ga", 0.7865, 0.5706, 0.1761], ["Ga", 0.5425, 0.3595, 0.149], ["Ga", 0.918, 0.2005, 0.7829], ["O", 0.6795, 0.6032, 0.4358], ["O", 0.1993, 0.2198, 0.5263], ["O", 0.2228, 0.6149, 0.0363], ["Sc", 0.5313, 0.5057, 0.8958], ["Ga", 0.2989, 0.0003, 0.1107], ["O", 0.6628, 0.6399, 0.9133], ["O", 0.7891, 0.4255, 0.5606], ["Sc", 0.5866, 0.7492, 0.0996], ["O", 0.642, 0.198, 0.614], ["O", 0.0793, 0.9544, 0.8867], ["O", 0.8254, 0.0068, 0.2635], ["O", 0.4872, 0.7135, 0.6723], ["Ga", 0.9369, 0.0757, 0.3766], ["Sc", 0.2937, 0.5754, 0.6576], ["O", 0.5335, 0.3433, 0.9856], ["O", 0.2687, 0.6761, 0.2968], ["O", 0.4092, 0.1262, 0.4739], ["Sc", 0.8983, 0.3731, 0.9687], ["O", 0.0739, 0.4073, 0.9764], ["O", 0.955, 0.2657, 0.6427], ["Sc", 0.0994, 0.8101, 0.0553], ["Sc", 0.8634, 0.5691, 0.4644], ["O", 0.4624, 0.6241, 0.0309], ["O", 0.8787, 0.5136, 0.2968], ["O", 0.4194, 0.4263, 0.242], ["O", 0.3613, 0.5332, 0.8312], ["O", 0.5976, 0.2231, 0.2186]]}, "structure_after_r2scan": {"lattice_angstrom": [[11.35, -0.277, -0.061], [-0.277, 10.917, -0.001], [-0.061, -0.001, 10.87]], "sites_fractional": [["O", 0.0568, 0.1821, 0.2908], ["O", 0.0565, 0.7081, 0.193], ["O", 0.1163, 0.4534, 0.2405], ["Sc", 0.5934, 0.7358, 0.5424], ["O", 0.4629, 0.8681, 0.4631], ["Ga", 0.6745, 0.9298, 0.3288], ["O", 0.9588, 0.9107, 0.1048], ["O", 0.7139, 0.7347, 0.6762], ["O", 0.3401, 0.0444, 0.9013], ["Sc", 0.2363, 0.4303, 0.8962], ["O", 0.5604, 0.1317, 0.8694], ["Ga", 0.4822, 0.9867, 0.8176], ["O", 0.8915, 0.5204, 0.0347], ["O", 0.874, 0.5557, 0.7643], ["Sc", 0.3343, 0.3404, 0.4188], ["O", 0.2149, 0.9754, 0.5279], ["Ga", 0.4234, 0.2085, 0.929], ["Sc", 0.1632, 0.2484, 0.1406], ["Sc", 0.9674, 0.3542, 0.3151], ["Sc", 0.807, 0.2236, 0.5578], ["Sc", 0.5807, 0.4978, 0.3606], ["O", 0.6027, 0.4437, 0.7414], ["O", 0.0054, 0.1646, 0.922], ["Sc", 0.2032, 0.0791, 0.3661], ["O", 0.1673, 0.463, 0.7338], ["O", 0.5023, 0.6497, 0.2889], ["O", 0.0134, 0.4682, 0.4687], ["O", 0.7856, 0.7096, 0.185], ["O", 0.607, 0.0737, 0.3641], ["O", 0.0444, 0.7052, 0.9379], ["O", 0.151, 0.13, 0.7407], ["Sc", 0.4096, 0.8183, 0.296], ["O", 0.6969, 0.8902, 0.4915], ["O", 0.6416, 0.5046, 0.1657], ["O", 0.7869, 0.3103, 0.8467], ["O", 0.4101, 0.9977, 0.666], ["Sc", 0.3454, 0.7201, 0.9301], ["Sc", 0.1085, 0.3722, 0.5866], ["Sc", 0.7588, 0.1693, 0.204], ["O", 0.4467, 0.137, 0.0959], ["Sc", 0.2952, 0.1353, 0.6295], ["O", 0.4939, 0.4008, 0.4948], ["O", 0.7761, 0.1108, 0.0178], ["O", 0.5744, 0.8638, 0.2096], ["O", 0.286, 0.2268, 0.2689], ["Sc", 0.1343, 0.606, 0.3855], ["O", 0.2961, 0.8389, 0.0666], ["Sc", 0.3534, 0.5701, 0.1845], ["Sc", 0.8118, 0.9101, 0.6524], ["O", 0.3978, 0.2628, 0.7308], ["O", 0.265, 0.2598, 0.9639], ["O", 0.1886, 0.7216, 0.5335], ["O", 0.8191, 0.8471, 0.8763], ["Sc", 0.9259, 0.8111, 0.2582], ["Ga", 0.7194, 0.1518, 0.8593], ["O", 0.8457, 0.215, 0.3792], ["Sc", 0.3307, 0.8432, 0.5905], ["Sc", 0.8623, 0.6594, 0.9035], ["Ga", 0.0906, 0.8012, 0.8], ["O", 0.1788, 0.0647, 0.0877], ["O", 0.0522, 0.9458, 0.349], ["O", 0.2443, 0.762, 0.7681], ["Sc", 0.074, 0.5569, 0.0838], ["Sc", 0.5538, 0.0347, 0.5453], ["O", 0.838, 0.0717, 0.7656], ["Sc", 0.9038, 0.9938, 0.9594], ["O", 0.2482, 0.4852, 0.4933], ["O", 0.6294, 0.9518, 0.7163], ["O", 0.8804, 0.299, 0.1529], ["Sc", 0.0653, 0.8541, 0.5154], ["Ga", 0.7653, 0.4358, 0.7312], ["O", 0.4879, 0.8343, 0.8906], ["O", 0.9112, 0.0321, 0.539], ["Ga", 0.1748, 0.0981, 0.9097], ["O", 0.9839, 0.8331, 0.6781], ["O", 0.9637, 0.7149, 0.4257], ["O", 0.3406, 0.9884, 0.2684], ["Sc", 0.6523, 0.7994, 0.8289], ["Ga", 0.5294, 0.3205, 0.6417], ["Sc", 0.4648, 0.1421, 0.2844], ["Ga", 0.8028, 0.5413, 0.1715], ["Ga", 0.5383, 0.3678, 0.1353], ["Ga", 0.9908, 0.1481, 0.7449], ["O", 0.6838, 0.6126, 0.4529], ["O", 0.1988, 0.237, 0.5056], ["O", 0.2423, 0.5731, 0.0275], ["Sc", 0.5335, 0.5238, 0.8894], ["Ga", 0.3348, 0.0075, 0.0869], ["O", 0.6735, 0.6459, 0.9379], ["O", 0.7822, 0.4036, 0.5662], ["Sc", 0.609, 0.6987, 0.1341], ["O", 0.6351, 0.1957, 0.6136], ["O", 0.085, 0.9406, 0.8984], ["O", 0.8196, 0.9875, 0.2724], ["O", 0.4338, 0.6932, 0.6212], ["Ga", 0.9402, 0.0693, 0.3725], ["Sc", 0.2858, 0.591, 0.6531], ["O", 0.4939, 0.3653, 0.9766], ["O", 0.2773, 0.6842, 0.2942], ["O", 0.4083, 0.1584, 0.4683], ["Sc", 0.9184, 0.3232, 0.9792], ["O", 0.0854, 0.3869, 0.0014], ["O", 0.963, 0.2743, 0.645], ["Sc", 0.1112, 0.8464, 0.0679], ["Sc", 0.854, 0.5631, 0.4863], ["O", 0.4631, 0.6291, 0.0446], ["O", 0.8405, 0.4816, 0.3192], ["O", 0.4265, 0.4169, 0.2512], ["O", 0.3723, 0.5535, 0.8247], ["O", 0.6143, 0.2626, 0.2293]]}, "run_times": ["r²SCAN and HSE06 on the channel's crystal in our DFT code (8 atoms): 26 s on 16 vCPUs (Intel Xeon).", "melt and quench of the insulator on the channel with PET-MAD, 10 runs (229 atoms): 503 to 1,464 s each on 16 vCPUs (AMD EPYC, Intel Xeon).", "r²SCAN relaxation of the stack in our DFT code, 10 runs (229 atoms): 102 to 337 s each on 16 vCPUs (AMD EPYC, Intel Xeon).", "melt, quench and vibrations of the glass with PET-MAD, on its energy's gradient, 6 runs (110 atoms): 4,168 to 4,472 s each on 4 vCPUs (AMD EPYC).", "r²SCAN relaxation of the glass in our DFT code, 6 runs (110 atoms): 102 to 1,292 s each on 16 vCPUs (AMD EPYC, Intel Xeon).", "levels of the glass in our DFT code, once with HSE06 and twice with dielectric-dependent PBE0, 6 runs (110 atoms): 238 to 646 s each on 16 vCPUs (AMD EPYC, Intel Xeon)."]}